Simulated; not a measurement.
{"step": "CH3CH* → CH2CH* + H*", "face": "NiAl(100)", "about": "Part of a network of reactions for the thermal atomic layer deposition of NiAl on itself. The slab was cut from the crystal at rev-vdW-DF2's lattice (a = 2.881 Å), and is 8.6 Å thick, with its lowest 57% of atoms held and Al outermost. In rev-vdW-DF2 its surface energy is 26% above that of the lowest face that was tried, (110), at chemical potentials midway between those of the film's equilibria with its two neighbouring solids. In rev-vdW-DF2's tests of this slab with Cl, CO and an adatom, a finer k-mesh than the energies' moved an energy of adsorption by up to 0.02 eV (1.4%), a wider cell (where the site was the same) by 0.007 eV (0.4%), and more held layers by 0.03 eV (1.9%), where the percentages are of those energies' mean size.", "method": "Plane-wave PAW DFT in our DFT code. rev-vdW-DF2 made the structures and vibrations, from starts that learned potentials proposed, and r²SCAN+rVV10, optB88-vdW and RPBE are single points on those structures. optB88-vdW is close kin to rev-vdW-DF2, so their agreement shows little, and RPBE has no dispersion, so it binds large fragments too weakly. A star marks what is adsorbed. Each fragment is alone in its cell on a clean face, where a film that grows is crowded and rough. Energies are electronic, with no zero-point energy unless they say so. The slab is Al48Ni36, with its lowest 48 atoms held, in a cell of 1.00 nm² by 25 Å, with a dipole correction. Its k-mesh is 2×2 shifted for structures and 3×3 shifted for energies, which are extrapolated from a Gaussian smearing of 0.2 eV. Each energy had a search for lower electronic states. rev-vdW-DF2's also tested for a magnet, and the other methods have spin only where it found one. Wavenumbers are with the slab held still, so by the reduced mass the stretch of a bond to one of its atoms is too low, by up to about half where that atom is much the lighter. Reactants and products are each at their lowest found, and apart, from runs that aren't among those timed here. Atoms count as bonded within 1.22 times the sum of their covalent radii plus 0.1 Å, and hollows of different stacking aren't told apart.", "search": "The learned potential PET-MAD began 18 scans and 40 guesses with the bonds half made, and refined the lowest, which it also tried at 24 other places. Another learned potential climbed from 32 copies of the lowest tops. DFT tried 2 of the lowest paths, and a lower one may exist. Moves between sites and conformers are taken to be faster than the step. One calculator jumped between all these structures, which is the likely cause of any warning on its trajectory's energy.", "known_errors": ["Against 15 barriers of small molecules on Ru, Rh, Ir and NiAl, derived from measurements (three are those of functionals that match molecular beams, one of them RPBE), the mean absolute error was 0.41 eV (46% of the mean size) in rev-vdW-DF2, 0.50 (55%) in r²SCAN+rVV10, 0.35 (39%) in optB88-vdW and 0.16 (18%) in RPBE. On average rev-vdW-DF2 put the 7 from the gas 0.56 eV (77%) too low, the 5 splittings on the surface 0.29 eV (31%) too low and the 3 recombinations 0.28 eV (22%) too high. In rev-vdW-DF2, 29 differences between them of over 0.2 eV (0.87 on average) were 58% off, and 86% had the right sign. So rev-vdW-DF2 missed our pass mark (0.2 eV and 25%, with differences under 50% off and 85% right in sign). RPBE met it. Trends between faces are barely tested. No measured case had a halogen, a precursor or a large ligand, or was on Mo or a silicide.", "A random 162 steps were searched again on PET-MAD alone, about three times as hard and from another seed. In rev-vdW-DF2 its top was over 0.1 eV lower (about 14% of a typical barrier) in 24, and that much higher in 11. Only 10 of the lower ones were converged saddles that lead to the products, and those were at most 0.5 eV lower.", "As a test of the program alone, VASP made r²SCAN+rVV10 single points on the same structures for 1099 steps of smaller fragments without spin. Its barriers differed from our DFT code's by a mean 0.004 eV (0.6% of their mean size), and by at most 0.03."], "outcome": "The top is a saddle that was converged on DFT's forces, with a negative curvature along its mode. DFT relaxations from its two sides gave the structures before and after it. Those could stop at 0.05 eV/Å, so either may be a shelf and no true minimum.", "top_above_the_reactants_eV": {"rev-vdW-DF2": 0.98, "r²SCAN+rVV10": 0.98, "optB88-vdW": 0.98, "RPBE": 1.13, "range": "0.15 eV, 15% of their mean size (0.00 eV without RPBE)"}, "reaction_energy_eV": {"rev-vdW-DF2": -0.12, "r²SCAN+rVV10": -0.21, "optB88-vdW": -0.14, "RPBE": 0.06, "range": "0.27 eV, 204% of their mean size (0.09 eV without RPBE)", "signs": "differ, but only by RPBE's"}, "rates": {"about": "By transition-state theory, at kT/h over the highest in free energy of the top and the two sides, with no tunnelling, diffusion or count of equivalent paths. Where two fragments meet, a constant is per site, and is to be multiplied by both coverages. The adsorbate's atoms vibrate harmonically on a rigid slab, with imaginary modes and those under 50 cm⁻¹ raised to that, which understates the entropy of what is loosely bound.", "°C": [200, 300, 400], "forward": {"rev-vdW-DF2_zero_point_change_to_the_top_eV": -0.16, "rev-vdW-DF2_prefactor_over_the_top_at_300_°C_per_s": "4.8e+12", "log10_rate_constant_per_s": {"rev-vdW-DF2": [3.9, 5.5, 6.6], "r²SCAN+rVV10": [3.9, 5.5, 6.6], "optB88-vdW": [3.9, 5.5, 6.6], "RPBE": [2.3, 4.2, 5.5], "range": [1.6, 1.3, 1.1], "range_without_RPBE": [0.0, 0.0, 0.0]}}, "backward": {"rev-vdW-DF2_zero_point_change_to_the_top_eV": 0.02, "rev-vdW-DF2_prefactor_over_the_top_at_300_°C_per_s": "1.1e+13", "log10_rate_constant_per_s": {"rev-vdW-DF2": [1.0, 3.1, 4.6], "r²SCAN+rVV10": [0.0, 2.3, 3.9], "optB88-vdW": [0.8, 2.9, 4.4], "RPBE": [1.3, 3.4, 4.8], "range": [1.3, 1.1, 0.9], "range_without_RPBE": [1.0, 0.8, 0.7]}}}, "in_rev-vdW-DF2": {"apart": {"CH3CH*": "C to 2 Al", "CH2CH*": "C to 2 Al (×2)", "H*": "H to 1 Al"}, "along_the_path": {"before": {"eV_against_the_top_on_the_structures_mesh": -0.99, "parting_C3–H5_Å": 1.11, "bonded": "C to 2 Al"}, "top": {"eV_against_the_top_on_the_structures_mesh": 0.0, "parting_C3–H5_Å": 1.79, "bonded": "C to 2 Al; H to 1 Al"}, "after": {"eV_against_the_top_on_the_structures_mesh": -0.48, "parting_C3–H5_Å": 3.02, "bonded": "C to 2 Al; C to 1 Al; H to 1 Al"}}, "at_the_top": {"bonds_to_the_slab_Å": {"C1–Al(s)": [2.04, 2.16], "H5–Al(s)": [1.69]}, "own_bonds_Å": {"C1–H2": 1.11, "C1–C3": 1.4, "C3–H4": 1.1, "C3–H6": 1.1}, "bader_charge_e": -1.58, "bader_charges_e": {"C1": -1.05, "H2": 0.01, "C3": -0.04, "H4": 0.01, "H5": -0.56, "H6": 0.05}, "work_function_eV": {"clean": 4.22, "with_it": 3.96}, "largest_move_of_a_slab_atom_Å": 0.17, "wavenumbers_cm-1": "626i 123 213 271 337 419 509 730 857 933 999 1174 1225 1419 1474 2914 2973 3055", "structure_Å": "C1 0.00 0.00 1.68; H2 0.98 -0.16 2.16; C3 -0.87 0.79 2.44; H4 -1.95 0.68 2.37; H5 -1.24 2.37 1.68; H6 -0.53 1.28 3.37; Al(s) 0.86 1.06 0.00; Al(s) -0.62 -1.17 0.13; Al(s) -1.54 2.75 0.06"}}, "run_times": ["a search for a fragment's poses with the learned potential PET-MAD (90 atoms): 272 s on 16 vCPUs (Intel Xeon).", "a search for a step's saddles with the learned potential PET-MAD (90 atoms): 753 s on 16 vCPUs (Intel Xeon).", "rev-vdW-DF2 search for a saddle and its ends in our DFT code, with the learned potential PET-MAD choosing the steps (90 atoms): 855 s on 16 vCPUs (Intel Xeon).", "rev-vdW-DF2 relaxation of a slab in our DFT code (84 atoms): 53 s on 16 vCPUs (Intel Xeon).", "rev-vdW-DF2 single point on a slab in our DFT code, with a search for lower electronic states, 3 runs (84 to 90 atoms): 25 to 516 s each on 16 vCPUs (AMD EPYC, Intel Xeon).", "r²SCAN+rVV10 single point on a slab in our DFT code, with a search for lower electronic states, 2 runs (84 to 90 atoms): 113 to 214 s each on 16 vCPUs (AMD EPYC, Intel Xeon).", "optB88-vdW single point on a slab in our DFT code, with a search for lower electronic states, 2 runs (84 to 90 atoms): 37 to 101 s each on 16 vCPUs (AMD EPYC, Intel Xeon).", "RPBE single point on a slab in our DFT code, with a search for lower electronic states, 2 runs (84 to 90 atoms): 30 to 58 s each on 16 vCPUs (Intel Xeon).", "searches for saddles and their ends with a learned potential, and not DFT (90 atoms): 16 s on one shared H100.", "rev-vdW-DF2 force constants of an adsorbate by finite differences in our DFT code (90 atoms): 428 s on 16 vCPUs (AMD EPYC)."]}